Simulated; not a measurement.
{"formula": "Mg3Pt2Zn", "space_group": "Pnma", "property": "electric field gradients and quadrupole couplings", "method": {"name": "r²SCAN", "program": "dft", "known_error": "These runs use's own PAW data, which differ from the ground state's."}, "notes": ["The gradients are for atoms at rest. Vzz is the tensor's principal value of largest size. A coupling is the size of eQVzz/h, for the isotope's tabulated quadrupole moment Q (Stone, IAEA, INDC(NDS)-0833, 2021). A site's number counts its element's sites in the structure's order.", "Spin–orbit coupling is left out, which can move the gradients at and beside Pt. In our tests it moved some heavy elements' by next to nothing, and Bi's in Bi₂Se₃ by over half."], "caution": "Some of these results are doubtful; see the notes after them.", "values": {"sites": {"Mg1": {"Vzz_1e21_V_per_m2": -0.7, "asymmetry": 0.64, "isotope": "25Mg", "quadrupole_coupling_size_MHz": 3.38, "highest_NQR_line_MHz": 0.949}, "Mg2": {"Vzz_1e21_V_per_m2": -0.85, "asymmetry": 0.95, "isotope": "25Mg", "quadrupole_coupling_size_MHz": 4.09, "highest_NQR_line_MHz": 1.09}, "Mg3": {"Vzz_1e21_V_per_m2": 2.47, "asymmetry": 0.23, "isotope": "25Mg", "quadrupole_coupling_size_MHz": 11.9, "highest_NQR_line_MHz": 3.53}, "Pt1": {"Vzz_1e21_V_per_m2": -14.9, "asymmetry": 0.11, "Vzz_axis": "at 21° to its shortest bond (to Zn)"}, "Pt2": {"Vzz_1e21_V_per_m2": 9.49, "asymmetry": 0.67, "Vzz_axis": "at 56° to its shortest bond (to Zn)"}, "Zn": {"Vzz_1e21_V_per_m2": -5.04, "asymmetry": 0.64, "isotope": "67Zn", "quadrupole_coupling_size_MHz": 14.9, "highest_NQR_line_MHz": 4.18}}}, "structure": {"cell": {"a": 10.36, "b": 4.262, "c": 9.128}, "sites": [["Mg", "4c", 0.0289, 0.25, 0.1183], ["Mg", "4c", 0.2134, 0.25, 0.8469], ["Mg", "4c", 0.3446, 0.25, 0.1242], ["Pt", "4c", 0.3152, 0.25, 0.5591], ["Pt", "4c", 0.4889, 0.25, 0.8109], ["Zn", "4c", 0.1053, 0.25, 0.4279]], "relaxed_in": "r²SCAN", "starting_structure": "a calculated one from the Alexandria database"}, "ground_state": {"method": "r²SCAN", "program": "dft", "energy_above_hull_meV_per_atom": 29, "magnetic_order": "none"}, "notes_on_the_results": {"notes": ["By Löwdin's projections in the DFT code, Pt1's d orbitals hold 9.48 electrons, and dxy + dx²−y² − (dxz + dyz)/2 − dz² is +0.07, with z along the axis of Vzz; Pt2's d orbitals hold 9.47 electrons, and dxy + dx²−y² − (dxz + dyz)/2 − dz² is −0.03, with z along the axis of Vzz. These counts move charge from anions to cations, so they compare only between sites with like neighbours, and to about 0.03 electron. A positive imbalance makes Vzz more positive, but uneven p orbitals, which aren't counted, often outweigh it.", "The gradient at Pt1 and Pt2 is what is left of large parts that cancel.", "At Mg1, Mg2, Mg3 and Zn, a coarser mesh of k-points may change the gradient by up to a quarter, or by 0.04 × 10²¹ V/m² where it is small.", "We haven't compared a gradient at Pt1 and Pt2 with measurement, so the known error doesn't cover it.", "Where the asymmetry is near 1, Vzz's sign and axis say little."]}, "run_times": {"this_property": ["r²SCAN single point with electric field gradients (24 atoms, 480 k-points): 40 s on 16 vCPUs (Intel Xeon).", "r²SCAN single point with electric field gradients on a coarser k-mesh as a check (24 atoms, 240 k-points): 62 s on 4 vCPUs (Intel Xeon).", "r²SCAN single point (24 atoms, 216 k-points): 37 s on 16 vCPUs (Intel Xeon).", "Together these used 25 vCPU-minutes."]}}